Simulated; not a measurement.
{"formula": "Cu2CdSnSe2S2", "space_group": "C2", "property": "point defect", "of": {"defect": "F on S's site"}, "method": {"name": "DD-RSH-CAM supercell at one k-point, with the atoms held where r²SCAN left them after a search in PBEsol, and corrected for its size", "program": "VASP 6.6.1, with our DFT code for the band gap and the permittivities, and pydefect 0.10.1 for the correction", "known_error": "Seventeen donors' levels were 0.19 eV from measured ones on average, but the six deeper than 0.1 eV were 0.4 off and the worst 1.7."}, "notes": ["Only the nearest neighbours are listed, so longer bonds may be left out.", "The remaining notes are on the crystal's structure and ground state.", "r²SCAN puts Cu's and Ag's filled d levels too high, so such a compound's gap is typically 0.6 to 1.1 eV too narrow, and can close."], "caution": "Some of these results are doubtful; see the notes after them.", "structure": {"cell": {"a": 12.514, "b": 5.706, "c": 5.722, "beta": 116.73}, "sites": [["Cu", "4c", 0.2497, 0, 0.7203], ["Cd", "2a", 0, 0.992, 0], ["Sn", "2b", 0, 0.5105, 0.5], ["Se", "4c", 0.143, 0.2598, 0.8858], ["S", "4c", 0.1374, 0.7453, 0.3945]], "relaxed_in": "r²SCAN", "starting_structure": "a calculated one from the Open Quantum Materials Database"}, "values": {"host_band_gap_eV": 1.2, "stable_charges": [1, -1], "transition_levels": [{"charges": "+1/-1", "above_valence_band_eV": 1.06, "below_conduction_band_eV": 0.14}]}, "ground_state": {"method": "r²SCAN", "program": "our DFT code", "energy_above_hull_meV_per_atom": 16, "magnetic_order": "none"}, "notes_on_the_results": {"notes": ["Those differ slightly, which adds to the error of any difference between the runs, and can by itself fail a check.", "Charges from +1 to −1 were calculated, in a supercell of 48 atoms whose images lie 10.6 Å apart. There, at one mean-value k-point, away from Γ, VASP relaxed eleven defect structures with PBEsol, and then, with r²SCAN, the best at each charge that the defect held. A relaxation stops, often at its first step in the second functional, once it is predicted to gain under 4 meV more in the first or 8 meV in the second, and that gain is counted. One that runs out of steps may have up to 50 meV left. The size correction (after Kumagai and Oba) uses a static permittivity of 12.2 to 12.8 by axis, from our DFT code's perturbation theory with r²SCAN. That functional gives this crystal a direct gap of only 0.12 eV, so the permittivity is a rough one, from a coarse k-mesh that avoids the points of high symmetry.", "VASP then ran DD-RSH-CAM on three of the defect's structures and on the perfect cell, with the atoms held. Those are the states that were stable in r²SCAN or might become so, and the hybrid hasn't tested any other charge. The valence-band top is the perfect cell's highest level, moved by r²SCAN's step from its k-point to the true top, and the gap of 1.2 eV is DD-RSH-CAM's by our DFT code. These values leave out spin–orbit coupling, which hardly changes the ground state's gap. DD-RSH-CAM's share of exact exchange falls from 100% at short range to 8% at long range, which is the inverse of the crystal's electronic permittivity, and is half way between at 0.4 Å. In our tests DD-RSH-CAM gives Cu₂O its measured gap, but makes those of CuCl, CuBr and CuI 0.5 to 0.8 eV too wide.", "As the Fermi level rises through the gap, the defect's charge goes from +1 to −1. (+1/−1) lies 1.06 eV above the valence-band top and 0.14 eV below the conduction-band bottom. It takes more than one electron at once (negative U), and there the charge 0 lies 0.13 eV higher by a hydrogen-like estimate.", "Counting from the valence-band top, the study from r²SCAN's energies, in HSE06's gap of 0.9 eV, has (+1/−1) at 0.74 eV. That puts (+1/−1) 0.11 eV below HSE06's conduction-band bottom.", "At a charge of +1, it has 1 Sn at 2.03 Å and 1 Cd at 2.35 Å, where S had 2 Cu at 2.28 Å, 1 Sn at 2.46 Å and 1 Cd at 2.56 Å (of which 2 Cu are now 3.56 Å away), and lies 0.9 Å off the site, and 2 Cu atoms have moved 0.7 Å away from the defect's site. At a charge of −1, it has 2 Cu at 2.18 Å and 1 Cd at 2.34 Å, where S had 2 Cu at 2.28 Å, 1 Sn at 2.46 Å and 1 Cd at 2.56 Å (of which 1 Sn is now 2.91 Å away), and lies 0.8 Å off the site."]}, "run_times": {"this_property": ["Our DFT code, r²SCAN DFPT permittivity and Born charges with their ground state (8 atoms, 200 k-points, 10×10×10 k-mesh for the density and further k-points of its own for the field's response): 2.1 min on 16 vCPUs (AMD EPYC).", "Our DFT code, RPA@r²SCAN dielectric matrix at one q-point with its ground state (8 atoms, 4 k-points, 761 empty bands, 150 eV screening cutoff): 20 s on 16 vCPUs (AMD EPYC).", "Our DFT code, DD-RSH-CAM single point (8 atoms, 75 k-points): 1.9 min on 16 vCPUs (AMD EPYC).", "Our DFT code, DD-RSH-CAM's screened stand-in single point with band energies (8 atoms, 75 k-points, bands at 1 k-point): 2.1 min on 16 vCPUs (AMD EPYC).", "Our DFT code, r²SCAN single point (8 atoms, 48 k-points): 10 s on 4 vCPUs (AMD EPYC).", "Our DFT code, HSE06 single point with band energies, 2 runs (8 atoms, 75 k-points): 2.0 min (bands at 1 k-point) and 2.0 min (bands at 5 k-points) on 16 vCPUs (AMD EPYC).", "Our DFT code, HSE06 single point (8 atoms, 75 k-points): 82 s on 16 vCPUs (AMD EPYC).", "Our DFT code, r²SCAN single point with band energies (8 atoms, 5×5×5 k-mesh, bands at 4 k-points): 16 s on 4 vCPUs (AMD EPYC).", "Our DFT code, r²SCAN DFPT permittivity and Born charges with their ground state (8 atoms, 48 k-points): 2.9 min on 16 vCPUs (AMD EPYC).", "Our DFT code, r²SCAN DFPT Γ-point phonons with their ground state (8 atoms, 48 k-points): 16 min on 16 vCPUs (AMD EPYC).", "pydefect, finite-size charge corrections, 14 runs: 1 to 2 s each on 4 vCPUs (AMD EPYC), summing to 27 s.", "Its runs, timed or not, include those on the perfect crystal, and the semilocal search for the defect's structures."]}}